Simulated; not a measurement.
{"formula": "Cs2VO4H", "space_group": "Cmc2_1", "property": "band gap", "method": {"name": "HSE06, without phonons or spin–orbit coupling, but for the values that name the coupling", "program": "dft"}, "notes": ["Coordinates of k are in the reciprocal axes of the conventional cell."], "values": {"band_gap_eV": 5.23, "gap_type": "direct", "valence_top_at": "zone-boundary point k = (0, 1, 0)", "conduction_bottom_at": "zone-boundary point k = (0, 1, 0)", "least_direct_gap_eV": 5.23, "band_gap_with_spin_orbit_eV": 5.22}, "structure": {"cell": {"a": 5.188, "b": 13.027, "c": 10.182}, "sites": [["Cs", "4a", 0, 0.0781, 0], ["Cs", "4a", 0, 0.3652, 0.1615], ["V", "4a", 0, 0.3419, 0.7923], ["O", "4a", 0, 0.2146, 0.7648], ["O", "4a", 0, 0.4052, 0.6481], ["O", "8b", 0.2302, 0.1244, 0.3856], ["H", "4a", 0, 0.1299, 0.3808]], "relaxed_in": "r²SCAN", "starting_structure": "a calculated one from the Alexandria database"}, "ground_state": {"method": "r²SCAN", "program": "dft", "energy_above_hull_meV_per_atom": 69, "band_gap_eV": 4.05, "magnetic_order": "none"}, "notes_on_the_results": {"notes": ["The gap with spin–orbit coupling is HSE06's, less the 0.01 eV that the coupling takes from the gap in r²SCAN on this structure."], "on_the_method": {"known_error": "In our tests on 35 oxides of early transition metals to which it gave over 4 eV, HSE06's gap was always wider than the measured one, mostly an edge of absorption, by 1.0 eV on average."}}, "run_times": {"this_property": ["HSE06 single point with band energies (16 atoms, 24 k-points, bands at 6 k-points): 15 s on 16 vCPUs (Intel Xeon).", "r²SCAN+SOC single point with band energies (16 atoms, 45 k-points, with a search for the band edges over many further k-points): 39 s on 16 vCPUs (Intel Xeon).", "Together these used 14 vCPU-minutes.", "Of these, the runs added for a study of the band edges with spin–orbit coupling (methods run: r²SCAN+SOC) used 10 vCPU-minutes.", "A calculation may also rest on runs that weren't added for it."]}}